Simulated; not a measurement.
{"formula": "YFe6Sn6", "space_group": "P6/mmm", "property": "relaxed structure and formation energy", "method": {"name": "r²SCAN", "program": "dft", "known_error": "On magnetic metals in our tests, it missed measured formation enthalpies by 0.08 eV per atom and volumes by 2% on average. Its competing phases and elements may have used any of our builds. Put on one zero, their energies agreed within 0.13 meV per atom in nine of ten, but about one magnetic run in fifty ended in another state."}, "notes": ["A learned potential took the relaxation's first steps, and DFT finished it. No distortion of lower symmetry was looked for, except any that an order of spins or orbitals brings, so the crystal may be unstable against one.", "The values with spin–orbit coupling rest on a further run, with no atom moved and the spins started along c. All the others leave it out.", "The hull is built from a list of measured and predicted phases of these elements, in the same method. Most of those were relaxed by a learned potential and then loosely by DFT, which in a few left the potential's cell as it was.", "In our tests the cohesive energies of 22 transition metals missed by 0.4 eV per atom on average, and a compound carries its elements' errors in proportion.", "The states at the Fermi level are averaged over about 0.1 eV.", "A label such as Sn1 counts that element's sites, in the structure's order.", "The formation energy is relative to hcp Y (ferromagnetic in r²SCAN, unlike the real metal; the moments lower that metal by about 40 meV per Y atom), ferromagnetic bcc Fe and grey Sn.", "r²SCAN puts the magnetic metals Cr, Fe and Co too low in energy beside many of their compounds, so one that has been made can seem unstable, most of all where that element is among its competing phases. In our tests, the formation energies of CoSb, Co₂P, Zr₂Co, HfCo₂, FeGe, FeSi and Cr₃Si lay about 0.1 to 0.2 eV per atom above measured ones, but those of Pt's alloys with Cr or Fe (CrPt₃, FePt, FePt₃ and Fe₃Pt) lay about as far below. r²SCAN puts grey tin, the reference for Sn, about 0.1 eV per atom too far below white tin, the metal (against the real difference in Mehl et al., arXiv:2010.07168). So a metal's formation energy can be about 0.1 eV too high for each Sn atom, as our fit to measured intermetallics also finds, with a wide scatter. That changes its energy above the hull only where elemental Sn is a competing phase.", "r²SCAN can give a metal moments that are too large, or that the real one lacks, and can choose the wrong order."], "structure": {"cell": {"a": 5.421, "c": 8.954}, "sites": [["Y", "1a", 0, 0, 0], ["Fe", "6i", 0.5, 0, 0.2474], ["Sn", "2c", "1/3", "2/3", 0], ["Sn", "2d", "1/3", "2/3", 0.5], ["Sn", "2e", 0, 0, 0.3367]], "relaxed_in": "r²SCAN", "before_relaxation": {"source": "a guess, made by putting other elements into another crystal's structure, and relaxing or resizing it with learned potentials", "space_group": "P6/mmm", "cell": {"a": 5.43, "c": 8.968}, "sites": [["Y", "1a", 0, 0, 0], ["Fe", "6i", 0.5, 0, 0.2485], ["Sn", "2c", "1/3", "2/3", 0], ["Sn", "2d", "1/3", "2/3", 0.5], ["Sn", "2e", 0, 0, 0.3376]]}}, "values": {"formation_energy_eV_per_atom": -0.076, "energy_above_hull_meV_per_atom": 71, "cohesive_energy_eV_per_atom": 4.05, "band_gap_eV": 0.0, "states_at_fermi_level_per_eV_per_atom": 0.43, "unenhanced_sommerfeld_coefficient_mJ_per_K2_per_mol_of_atoms": 1.02, "density_g_per_cm3": 8.28, "volume_Å3_per_atom": 17.53, "magnetic_order": "antiferromagnetic", "kind_of_order_is_decided_in_this_method": true, "net_moment_μB_per_formula_unit": 0.0, "formation_energy_with_spin_orbit_eV_per_atom": -0.075, "band_gap_with_spin_orbit_eV": 0.0, "states_at_fermi_level_with_spin_orbit_per_eV_per_atom": 0.43, "dimensions_of_bonding": 3, "is_polar": false, "nearest_neighbours_Å": {"Fe–Fe": 2.71, "Fe–Sn": 2.71, "Y–Sn": 3.02}, "neighbours": {"Y": "8 Sn (2 at 3.02 and 6 at 3.13 Å) and 12 Fe at 3.50 Å", "Fe": "4 Fe at 2.71 Å, 6 Sn (2 at 2.71, 2 at 2.75 and 2 at 2.83 Å) and 2 Y at 3.50 Å [distorted icosahedron]", "Sn1": "6 Fe at 2.71 Å, 3 Y at 3.13 Å and 3 Sn at 3.13 Å", "Sn2": "6 Fe at 2.75 Å and 9 Sn (3 at 3.13 and 6 at 3.45 Å)", "Sn3": "6 Fe at 2.83 Å, 7 Sn (1 at 2.92 and 6 at 3.45 Å) and 1 Y at 3.02 Å"}, "lowest_mixture_of_other_formulas": [{"formula": "Fe", "share_of_atoms": 0.462}, {"formula": "Y2Sn5", "space_group": "Pmmn", "share_of_atoms": 0.269, "formation_energy_eV_per_atom": -0.549, "structure_is_by_analogy": true}, {"formula": "Sn", "share_of_atoms": 0.269}], "energy_above_that_mixture_meV_per_atom": 71}, "measured": ["Measured on YFe6Sn6 (Cmcm): volume 17.15 Å³/atom (diffraction)."], "notes_on_the_results": {"notes": ["Another structure of this formula, one from the Materials Project in space group Immm, lies 1 meV per atom above the crystal, which counts as a tie, and has nearly the same volume.", "The relaxed crystal is itself among the listed phases, one built by analogy with a form of YMn₆Sn₆."]}, "run_times": {"relaxation_and_ground_state": ["The learned potential PET-OMat, first guess at the structure, which DFT may not use (13 atoms): 13 s on 4 vCPUs (AMD EPYC).", "r²SCAN single point, 5 runs (13 atoms): from 20 s (196 k-points, light settings) to 49 s (196 k-points, spin-polarised, light settings) on 4 vCPUs (Intel Xeon), summing to 2.9 min.", "r²SCAN single point, 14 runs (spin-polarised): from 12 s (13 atoms, 486 k-points) to 1.8 min (26 atoms, 96 k-points, light settings) on 16 vCPUs, summing to 7.9 min.", "r²SCAN relaxation, 3 runs (13 atoms, 245 k-points, spin-polarised): from 19 s (5 steps) to 46 s (6 steps) on 16 vCPUs (Intel Xeon), summing to 94 s.", "r²SCAN single point with band energies (13 atoms, 486 k-points, bands at 95 k-points, spin-polarised): 72 s on 16 vCPUs (Intel Xeon).", "r²SCAN single point with density of states (13 atoms, 108 k-points, 864-point k-mesh for the density of states, spin-polarised): 27 s on 16 vCPUs (Intel Xeon).", "r²SCAN+SOC single point with density of states (13 atoms, 108 k-points, 864-point k-mesh for the density of states): 82 s on 16 vCPUs (Intel Xeon).", "Together these used 3.5 vCPU-hours."]}}